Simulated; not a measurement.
{"property": "XPS core-level shifts at a defect", "host": "germanium", "formula": "Ge", "space_group": "Fd-3m", "defect": "Si on a site of Ge next to an interstitial Li", "symbol": "Si_Ge–Li_i(+1)", "charge": 1, "series": ["Core-level shifts of Si in germanium", "Core-level shifts of Li in germanium", "Core-level shifts of the host's atoms around a guest on a site of Ge next to an interstitial Li in germanium"], "method": "Every value is calculated by DFT, and not measured, in the plane-wave PAW program VASP 6.6.1. The cell has 216 sites, on the measured lattice (at 298 K, doi:10.1107/S0021889875010965), with one mean-value k-point, a cutoff of 410 eV, a finer grid for the density than usual and the PAW files Ge_GW, Li_GW and Si_GW. The Ge that gets a hole has Ge_d_GW instead, whose d shell is in the valence, both with the hole and without, but not in the relaxation or the table of atoms. The start is the lowest state of this charge in an earlier search of many sites, shapes and spins, in r²SCAN and HSE06. Its relaxation is in the meta-GGA r²SCAN, as a closed shell. That state's bonds, charges and core levels are used to choose at most three atoms, within 5.5 Å of the defect. On that structure, r²SCAN, the screened hybrid HSE06 and the GGA PBEsol give each one's binding energy as the difference of two total energies (ΔSCF), without and with a whole core hole. Its electron leaves the cell, the valence electrons relax, and the atoms and the other core electrons are held. The hole has no spin, and there is no spin–orbit coupling. Such an energy holds a constant of the PAW file, so only its shift is given, from a reference in the same supercell. Our own code aligns each cell with the perfect one by its far atoms' core levels, and takes out the potential of a charged defect's images, as Kumagai and Oba's point charges (Phys. Rev. B 89, 195205) in the crystal's calculated static permittivity. Bader charges are from critic2, with the smooth valence density summed in the whole density's basins, so they can differ from all-electron ones. The warm-ups start from neutral atoms' density, which in a charged cell draws a harmless warning from VASP's mixer (BRMIX).", "definitions": "A positive shift is to a higher binding energy. It's that between two peaks of one sample, with one Fermi level, in the limit of few defects. A defect that moves the Fermi level also moves all the peaks together, which isn't counted. A charged defect's own potential is counted, with no screening by free carriers or by a nearby defect of the other sign. The initial-state part is from the Kohn–Sham core level in the ground state, and the screening part is the rest, which is negative where the electrons screen the hole better than at the reference. The final state is the one that an SCF with a closed shell reached, and there are no satellites, widths or intensities. Few atoms lie beside a dilute defect, so a shift doesn't show that its peak could be seen. A small v is a vacancy.", "lab_check": "This method missed its lab check, whose mark was a mean miss of 25%. On 36 shifts of a host's atom with one or two known bonds changed, r²SCAN's mean miss was 0.63 eV, or 56% of the measured shifts' mean size (59% in HSE06 and 52% in PBEsol). Of the 34 that were measured at 0.3 eV or more, it gave 33 the right sign and 1 almost no shift, but it gave the smaller shift of Si–H in silicon the wrong sign. All are lines of O, C, Si, Ge or As, so no metal's line was checked, and none was measured at a lone defect in a bulk crystal. They are of the same bond at a surface, at an interface or in a film, where its strain, screening and charge differ. Our shift was too large in 13 of the 14 where our defect was charged (mostly O–H), and too small in 15 of the 22 where it was neutral. On 6 shifts between two forms of a guest, mostly in heavily doped or implanted samples, r²SCAN's mean miss was 2.55 eV (89%), with every sign right. Most of that miss is from two shifts in SiO₂ between forms of opposite charge, which it made about 2.5 times too large.", "known_error": "In our tests in r²SCAN, a cell about twice as large moved 35 shifts at 16 charged defects by a mean 0.02 eV (1.5% of their mean size) and at most 0.08, and 12 shifts at 6 neutral ones by a mean 0.04 eV (6%) and at most 0.15, at a deep defect in silicon. A cutoff of 600 eV with harder PAW files for the light elements moved 20 shifts by a mean 0.01 eV (0.7%). Like atoms' core levels in the perfect cells differ by up to 0.04 eV, and mostly by under 0.01, so a shift of under 0.1 eV means little. Searching 61 defects again, with three times the random moves, found a lower state at 7 of their 183 stable charges (4%).", "notes": ["With one k-point, atoms that should be alike beside a deep defect in silicon can differ in their places and shifts, and the most shifted of them is the one given. This host's narrow gap probably gives it the same error.", "In our tests on a few gas molecules, the frozen core of this PAW file for Si made Si 2p shifts about 10% larger than all-electron ΔSCF's in PySCF with bonds to F or Cl, and about 20% with bonds to O."], "lines": [{"line": "Si 2p", "atom": "Si1", "which": "the defect's own Si", "neighbours_in_r²SCAN": "4 Ge at 2.41 to 2.45 Å and 1 Li at 2.86 Å", "Bader_charge_in_r²SCAN_e": 0.25, "against": "the line of Si_Ge(0) in the same crystal", "shift_eV": {"r²SCAN": 0.29, "HSE06": 0.3, "PBEsol": 0.27}, "agreement_between_methods": "The three methods agree on the sign. They span 0.03 eV, or 10% of their mean size.", "parts_in_r²SCAN_eV": {"initial_state": 0.31, "screening": -0.02}, "alignment_and_images_included_in_r²SCAN_eV": 0.16, "reference_sites_in_r²SCAN": [{"neighbours": "4 Ge at 2.41 Å", "Bader_charge_e": 0.35}]}, {"line": "Li 1s", "atom": "Li2", "which": "the defect's own Li", "neighbours_in_r²SCAN": "9 Ge at 2.53 to 2.85 Å and 1 Si at 2.86 Å", "Bader_charge_in_r²SCAN_e": 0.84, "against": "the line of Li_i(+1) in the same crystal", "shift_eV": {"r²SCAN": -0.02, "HSE06": -0.01, "PBEsol": -0.02}, "agreement_between_methods": "The three methods agree that it's within 0.1 eV of zero. They span 0.01 eV.", "parts_in_r²SCAN_eV": {"initial_state": -0.01, "screening": -0.01}, "alignment_and_images_included_in_r²SCAN_eV": 0.0, "reference_sites_in_r²SCAN": [{"neighbours": "10 Ge at 2.53 to 2.86 Å", "Bader_charge_e": 0.84}]}, {"line": "Ge 2p", "atom": "Ge6", "which": "the Ge whose bonds the defect changes most, or one of several such, which is on or near a site of its own, 2.4 Å from the nearest part of the defect", "neighbours_in_r²SCAN": "3 Ge at 2.44 to 2.50 Å, 1 Si at 2.45 Å and 1 Li at 2.53 Å", "Bader_charge_in_r²SCAN_e": -0.21, "against": "the line of Ge in the perfect crystal", "shift_eV": {"r²SCAN": 0.35, "HSE06": 0.35, "PBEsol": 0.31}, "agreement_between_methods": "The three methods agree on the sign. They span 0.04 eV, or 12% of their mean size.", "parts_in_r²SCAN_eV": {"initial_state": 0.36, "screening": -0.01}, "alignment_and_images_included_in_r²SCAN_eV": 0.16, "reference_sites_in_r²SCAN": [{"neighbours": "4 Ge at 2.45 Å", "Bader_charge_e": 0.0}]}], "structure_in_r²SCAN": {"shape": "One Si lies on a 4-fold site of Ge, with 4 Ge at 2.41 to 2.45 Å and 1 Li at 2.86 Å. One Li lies between the sites, with 9 Ge at 2.53 to 2.85 Å and 1 Si at 2.86 Å. Those two atoms are 2.86 Å apart.", "largest_force_eV_per_Å": 0.03, "triplet_above_the_closed_shell_at_this_structure_and_k_point_eV": 0.68, "nearest_and_most_shifted_atoms": {"columns": "atom, x, y and z (Å from the defect's middle), Bader charge (e), and initial-state shift (eV; Ge 2p, Li 1s and Si 2p) from its own site in the perfect crystal, or for one of the defect's own atoms from its reference. The initial-state shifts of Ge are rough here, with the d shell frozen, which has moved them by up to 0.6 eV, or more than their size", "rows": ["Si1 0.002 1.432 -0.002 +0.25 +0.31", "Li2 -0.002 -1.431 0.002 +0.84 -0.01", "Ge3 1.397 2.808 1.398 -0.07 +0.16", "Ge4 -1.397 2.808 -1.397 -0.07 +0.16", "Ge5 1.440 0.074 -1.440 -0.21 +0.33", "Ge6 -1.437 0.073 1.438 -0.21 +0.34", "Ge7 1.463 -2.879 1.464 -0.14 +0.35", "Ge8 -1.464 -2.879 -1.463 -0.14 +0.35", "Ge9 0.000 -4.269 0.000 -0.07 +0.31", "Ge10 -2.845 -1.408 -0.001 -0.07 +0.33", "Ge11 0.001 -1.408 2.846 -0.07 +0.33", "Ge12 2.845 -1.407 0.000 -0.07 +0.33", "Ge13 0.000 -1.407 -2.845 -0.07 +0.33", "Ge14 2.821 4.240 -0.001 +0.01 +0.16", "Ge15 0.001 4.240 -2.822 +0.01 +0.16", "Ge16 -2.819 4.239 0.000 +0.01 +0.16"]}, "references": {"Li_i(+1)": "One Li lies between the sites, with 10 Ge at 2.53 to 2.86 Å.", "Si_Ge(0)": "One Si lies on a 4-fold site of Ge, with 4 Ge at 2.41 Å."}, "primitive_cell_Å": ["0.0000 2.8289 -2.8289", "-2.8285 -2.8288 0.0000", "0.0000 2.8289 2.8289"], "supercell_matrix": [[3, 6, 3], [3, 0, 3], [3, 0, -3]], "nearest_image_Å": 17}, "run_times": ["r²SCAN relaxation in VASP, with core levels and a triplet's single point, 3 runs (216 to 217 atoms): 640 to 1,499 s each on 16 vCPUs (AMD EPYC).", "r²SCAN relaxation of the perfect cell in VASP, with core levels (216 atoms): 403 s on 16 vCPUs (AMD EPYC).", "r²SCAN single point in VASP, and its Bader charges in critic2, 4 runs (216 to 217 atoms): 751 to 1,007 s each on 16 vCPUs (AMD EPYC, Intel Xeon).", "r²SCAN single points without a core hole and with each, in VASP, from a semilocal warm-up, 5 runs (216 to 217 atoms): 890 to 1,302 s each on 16 vCPUs (AMD EPYC).", "HSE06 single point without a core hole, in VASP, from a semilocal warm-up, 6 runs (216 to 217 atoms): 1,335 to 2,384 s each on 16 vCPUs (AMD EPYC, Intel Xeon).", "HSE06 single point with a core hole, in VASP, from a semilocal warm-up, 6 runs (216 to 217 atoms): 1,292 to 3,025 s each on 16 vCPUs (AMD EPYC, Intel Xeon).", "PBEsol single points without a core hole and with each, in VASP, from a semilocal warm-up, 5 runs (216 to 217 atoms): 281 to 576 s each on 16 vCPUs (AMD EPYC, Intel Xeon).", "PBEsol single point without a core hole, in VASP, from a semilocal warm-up (216 atoms): 180 s on 16 vCPUs (AMD EPYC)."]}